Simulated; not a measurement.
{"formula": "Ho2HgO4", "space_group": "C2/m", "property": "refractive index and optical absorption", "method": {"name": "r²SCAN by independent particles, moved to HSE06's gap, without excitons, local fields, phonons or spin–orbit coupling", "program": "our DFT code"}, "notes": ["If p, d or f levels of Hg form a band edge, spin–orbit coupling mixes them, which can brighten a weak or forbidden transition, though not one that parity forbids, and can shrink the spread between polarisations. The 4f electrons of Ho are held in the core, so every transition from or to them is missing, and the real crystal can absorb light below these onsets.", "The onsets share the error of HSE06's gap. In our tests on six semiconductors with 4f electrons in the core, HSE06's gap was narrower than the measured one, mostly an edge of absorption, by 0.35 eV on average and by up to 0.6.", "The remaining notes are on the crystal's structure and ground state.", "Ho is calculated as trivalent, with its 4f electrons held in the core, so their moment and levels are left out. Its PAW file is pslibrary's, regenerated with an added f projector that was set by agreement with VASP.", "The gap in r²SCAN is usually too narrow, but the 4f levels that are left out, above all Pr's and Tb's, can really lie inside a wide gap, and make the real one narrower still.", "The ground state's values with spin–orbit coupling are our DFT code's without it, plus the changes that VASP finds in r²SCAN, since our DFT code can't add it with our PAW files that hold 4f electrons in the core."], "structure": {"cell": {"a": 13.477, "b": 3.58, "c": 10.008, "beta": 122.64}, "sites": [["Ho", "4i", 0.1188, 0, 0.4617], ["Ho", "4i", 0.3401, 0, 0.1993], ["Hg", "4i", 0.3869, 0, 0.8387], ["O", "4i", 0.0825, 0, 0.6526], ["O", "4i", 0.2669, 0, 0.3872], ["O", "4i", 0.298, 0, 0.946], ["O", "4i", 0.4653, 0, 0.7181]], "relaxed_in": "r²SCAN", "starting_structure": "a measured one from the Crystallography Open Database"}, "values": {"refractive_index_at_long_wavelengths": 2.06, "electronic_permittivity": 4.26, "refractive_index_at_589_nm": 2.12, "refractive_index_at_589_nm_by_polarisation": {"along b": 2.05, "at 55° from a": 2.09, "at 22° from c": 2.21}, "birefringence_at_long_wavelengths": 0.141, "birefringence_at_589_nm": 0.157, "abbe_number": 28, "onset_of_direct_absorption_at_1_per_μm_eV": 3.89, "onset_above_band_gap_eV": 0.23, "onset_of_direct_absorption_at_10_per_μm_eV": 4.52, "direct_absorption_at_589_nm_per_μm": 0, "efficiency_of_an_ideal_solar_cell_0.5_μm_thick_by_direct_absorption_percent": 0.2}, "ground_state": {"method": "r²SCAN", "program": "our DFT code", "energy_above_hull_meV_per_atom": 0, "magnetic_order_without_4f_moments": "none"}, "notes_on_the_results": {"notes": ["Every transition is moved up by 0.99 eV, which makes the least direct gap 3.76 eV, as in HSE06. The band gap in HSE06 is 3.66 eV, and without phonons nothing is absorbed between the two.", "The transition across r²SCAN's least direct gap, at Γ, is weak: its Kane energy 2|p|²/m is 0.18 eV, as a mean over polarisations. The first transition at that point whose mean Kane energy is 1 eV or more lies 2.61 eV higher.", "Some polarisation reaches 1 per μm at 3.80 eV, and at 3.99 eV all of them do, a spread of 0.20 eV. The first polarisation lies at 28° from a and the last along b, 90° apart.", "Up to 11 eV, the mean ε₂, smoothed, has peaks of 6.2 at 8.7 eV and 4.5 at 10.0 eV."], "on_the_method": {"known_error": "We have no test with 4f electrons held in the core, and in our tests on 54 other crystals with direct gaps over 1.2 eV, it missed the refractive index measured below the gap by 3% on average."}}, "run_times": {"this_property": ["Our DFT code, HSE06 single point with band energies (14 atoms, 54 k-points, bands at 6 k-points): 2.2 min on 16 vCPUs (AMD EPYC).", "Our DFT code, r²SCAN single point with independent-particle optics, 2 runs (14 atoms, 108 k-points): 26 s (1 k-point for the optics, 43 empty bands) and 6.5 min (64 empty bands) on 4 vCPUs (AMD EPYC).", "Together these used 64 vCPU-minutes."]}}